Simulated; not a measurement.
{"formula": "NaTl2PSe4", "space_group": "I-42m", "property": "spin–orbit splittings at the band edges", "method": {"name": "r²SCAN with spin–orbit coupling", "program": "dft", "known_error": "In our tests on 11 semiconductors with no atom heavier than tellurium, r²SCAN's split-off energies were typically 5% under the measured ones (in Carrier and Wei, arXiv:cond-mat/0403409), while its gaps are usually too narrow, and its spin splittings have had only one test against measurement (Sakano et al., arXiv:1205.3005)."}, "notes": ["The bands, and so the gap, were made self-consistent with spin–orbit coupling, with no atom moved.", "Coordinates of k are in the reciprocal axes of the conventional cell.", "The remaining notes are on the crystal's structure and ground state.", "The gap in r²SCAN+rVV10 is typically 20 to 30% too narrow, by our tests.", "With spin–orbit coupling a gap in r²SCAN+rVV10 is usually too narrow, so it needn't be nearer the real one than the gap without."], "values": {"r²SCAN_gap_without_the_coupling_eV": 1.31, "r²SCAN_gap_with_the_coupling_eV": 1.05, "valence_top_at": "zone-boundary point k = (1, 0, 0)", "conduction_bottom_at": "near k = (0.96, 0.04, 0)", "valence_spin_splitting_meV": 0, "valence_spin_splitting_coefficient_α_eV_Å": 0.15, "conduction_spin_splitting_meV": 45, "conduction_spin_splitting_coefficient_α_eV_Å": 0.5}, "structure": {"cell": {"a": 7.875, "c": 7.053}, "sites": [["Na", "2a", 0, 0, 0], ["Tl", "4c", 0, 0.5, 0], ["P", "2b", 0, 0, 0.5], ["Se", "8i", 0.162, 0.162, 0.315]], "relaxed_in": "r²SCAN+rVV10", "starting_structure": "a calculated one from the Alexandria database"}, "ground_state": {"method": "r²SCAN+rVV10", "program": "dft", "energy_above_hull_meV_per_atom": 17, "magnetic_order": "none"}, "notes_on_the_results": {"notes": ["Without the coupling, neither edge is a threefold level that lies clear of the other bands, so no split-off energy is given.", "Spins at the valence edge: the band's two branches lie within 1 meV of each other. Near the zone-boundary point k = (1, 0, 0) they part by 2αk, with a linear coefficient α of 0.15 eV Å across [0 0 1] and next to nothing along it. The spins turn the opposite way to k as k goes round the point, in Dresselhaus's pattern. Their component along any one axis makes up at most 50% of their squared length, with each direction of k weighted by its splitting squared. Rashba's pattern makes up 0% of the spins' squared length, with the same weights.", "Spins at the conduction edge: the band's two branches lie 45 meV apart. The edge lies 0.047 Å⁻¹ from the zone-boundary point k = (1, 0, 0), where time reversal makes them meet, and 12 meV lower than the band there. Near that point they part by 2αk, with a linear coefficient α of 0.50 eV Å across [0 0 1] and next to nothing along it. The spins turn the opposite way to k as k goes round the point, in Dresselhaus's pattern. Their component along any one axis makes up at most 50% of their squared length, with each direction of k weighted by its splitting squared. Rashba's pattern makes up 0% of the spins' squared length, with the same weights.", "The remaining notes are on the crystal's structure and ground state.", "The crystal's relaxation began in space group C2 with 8 atoms in the primitive cell, and ended within 0.03 Å of the higher symmetry of space group I-42m."]}, "run_times": {"this_property": ["r²SCAN single point, 2 runs (8 atoms): 12 s (45 k-points) and 29 s (192 k-points) on 4 vCPUs (Intel Xeon).", "r²SCAN single point with band energies, 2 runs (8 atoms, 45 k-points): 12 s (bands at 5 k-points) and 37 s (bands at 94 k-points) on 4 vCPUs (Intel Xeon).", "r²SCAN+SOC single point with band energies (8 atoms, 45 k-points, with a search for the band edges over many further k-points): 61 s on 16 vCPUs (Intel Xeon).", "Together these used 22 vCPU-minutes."]}}